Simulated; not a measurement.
{"formula": "SrZn2N2", "space_group": "P-3m1", "property": "surface energy and band edges", "of": {"face": "(1 0 -1 1)", "termination": "Zn, with N at 0.66 Å beneath it as cut"}, "method": {"name": "r²SCAN on a slab, with HSE06 for the band edges that are marked so", "program": "dft", "known_error": "In our tests on ten faces, ionisation energies were on average 0.4 eV off in HSE06 and 0.8 in r²SCAN, and up to 1.1 and 1.7 too low (MgO), and seven faces' affinities 0.3 and 0.4 eV off on average, and up to 0.9 and 1.2; the surface energy is untested."}, "notes": ["The cut breaks 8.2 Sr–N (2.67 Å) and 8.2 Zn–N (2.12 Å) bonds per nm², for the two new faces together.", "The slab is bare and stoichiometric. A learned potential (PET-OMat) chose its cut and starting positions, from which r²SCAN relaxed it, with its middle held. A reconstruction may have been missed."], "caution": "The crystal's structure or ground state is in some doubt; see the notes after the results.", "structure": {"cell": {"a": 3.528, "c": 6.224}, "sites": [["Sr", "1a", 0, 0, 0], ["Zn", "2d", "1/3", "2/3", 0.3714], ["N", "2d", "1/3", "2/3", 0.7232]], "relaxed_in": "r²SCAN", "starting_structure": "a calculated one from the Materials Project", "slab": {"atoms": 40, "thickness_A": 21.9, "surface_cell": {"a": 3.53, "b": 7.15, "gamma": 75.7}}}, "values": {"surface_energy_J_per_m2": 0.71, "ionisation_energy_eV": 3.04, "electron_affinity_eV": 2.1, "ionisation_energy_hse06_eV": 3.36, "electron_affinity_hse06_eV": 1.7, "gap_at_face_eV": 0.94, "tensile_surface_stress_averaged_over_directions_N_per_m": 1.8, "outer_atoms_move_out_from_slab_middle_A": {"Zn": -0.36}}, "ground_state": {"method": "r²SCAN", "program": "dft", "energy_above_hull_meV_per_atom": 0, "magnetic_order": "none"}, "notes_on_the_results": {"notes": ["The remaining notes are on the crystal's structure and ground state.", "Learned potentials relaxed some other structures of this formula and put them higher, and DFT didn't calculate them, so one may still be lower.", "At its size, the gap in r²SCAN is typically 20 to 40% too narrow, by our tests, and can be under half the real one."]}, "run_times": {"this_property": ["The learned potential PET-OMat, first guess at the structure, which DFT may not use (5 atoms): 12 s on 4 vCPUs (Intel Xeon).", "The learned potential PET-OMat, screening and relaxations of candidate slabs, 3 runs (at most 128 atoms): from 21 s (1 face) to 3.4 min (12 faces) on 16 vCPUs (AMD EPYC), summing to 4.8 min.", "r²SCAN relaxation in a fixed cell, 2 runs (cell with vacuum): 11 s (15 atoms, 49 k-points, 3 steps) and 60 s (30 atoms, 28 k-points, 5 steps) on 4 vCPUs.", "r²SCAN relaxation in a fixed cell, 3 runs (cell with vacuum): from 7 s (20 atoms, 49 k-points, 3 steps) to 67 s (70 atoms, 16 k-points, 4 steps) on 16 vCPUs (Intel Xeon), summing to 1.7 min.", "r²SCAN relaxation in a fixed cell (50 atoms, 16 k-points, cell with vacuum, 6 steps): 5 s on one H100 GPU.", "r²SCAN single point, 9 runs: from 4 s (5 atoms, 384 k-points) to 91 s (50 atoms, 16 k-points, cell with vacuum) on 4 vCPUs, summing to 4.6 min.", "r²SCAN single point, 3 runs (cell with vacuum): from 15 s (40 atoms, 32 k-points) to 51 s (70 atoms, 16 k-points) on 16 vCPUs, summing to 84 s.", "r²SCAN single point with band energies, 3 runs (cell with vacuum): from 5 s (20 atoms, 64 k-points, bands at 19 k-points) to 1.7 min (70 atoms, 16 k-points, bands at 20 k-points) on 16 vCPUs, summing to 2.5 min.", "r²SCAN single point with band energies, 2 runs (5 atoms, bands at 1 k-point): 4 s (243 k-points) and 5 s (320 k-points) on 4 vCPUs (Intel Xeon).", "HSE06 single point, 4 runs: from 7 s (5 atoms, 243 k-points) to 2.1 min (50 atoms, 9 k-points, cell with vacuum) on 16 vCPUs (Intel Xeon), summing to 4.1 min.", "Together these used 4.3 vCPU-hours and 5 s of an H100.", "These runs were for 3 cuts of its faces together."]}}